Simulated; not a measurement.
{"formula": "Mn3RhPd12", "space_group": "P4/mmm", "property": "magnetocrystalline anisotropy and orbital moments", "method": {"name": "r²SCAN with spin–orbit coupling, in the projected form, by second variation, summed by tetrahedra", "program": "dft", "known_error": "On 20 ferromagnetic metals in our tests, given their measured structures and orders, it had the measured easy direction for 16 and the anisotropy constant within a factor of two for 10, but another order can reverse its sign. r²SCAN has no unique form for spins that can tilt. On 60 random magnets with small cells, in the DFT code but with smearing, older PAW data and coarser k-meshes, the spin–orbit part in its multicollinear form, which we trust less, differed from the projected form's by a median of 21%, and had the other sign for 6. In the projected form, second variation came within 10% of self-consistent runs for 56 of the 58 of those that had both."}, "notes": ["The anisotropy field is 2K/M, the magnetic hardness is √(K/μ₀M²), and the bound on the energy product is for a coercivity as large as that field.", "The anisotropy is for 0 K, and includes the dipolar energy. We haven't tested the orbital moments against measurements.", "An element's sites are numbered as they come in the structure.", "The remaining notes are on the crystal's structure and ground state.", "r²SCAN can give a metal moments that are too large, or that the real one lacks, and can choose the wrong order."], "caution": "The crystal's structure or ground state is in some doubt; see the notes after the results.", "values": {"anisotropy_constant_MJ_per_m3": 0.69, "anisotropy_energy_meV_per_magnetic_atom": 0.25, "easy_axis": "c", "direction_is_clear_of_the_k_point_error": true, "anisotropy_field_T": 2.0, "magnetic_hardness_parameter": 1.08, "bound_on_the_energy_product_kJ_per_m3": 148, "spin_magnetisation_T": 0.86, "orbital_moments_μB": {"spins along c": {"Mn1": 0.011, "Mn2": 0.013, "Rh": 0.113, "Pd1": 0.023, "Pd2": 0.046, "Pd3": 0.02, "Pd4": 0.022, "Pd5": 0.041}, "spins along a": {"Mn1": 0.012, "Mn2": 0.014, "Rh": 0.138, "Pd1": 0.024, "Pd2": 0.049, "Pd3": 0.026, "Pd4": 0.021, "Pd5": 0.035}}}, "structure": {"cell": {"a": 3.895, "c": 15.647}, "sites": [["Mn", "1a", 0, 0, 0], ["Mn", "2g", 0, 0, 0.2487], ["Rh", "1b", 0, 0, 0.5], ["Pd", "1c", 0.5, 0.5, 0], ["Pd", "1d", 0.5, 0.5, 0.5], ["Pd", "2h", 0.5, 0.5, 0.2503], ["Pd", "4i", 0, 0.5, 0.125], ["Pd", "4i", 0, 0.5, 0.3754]], "relaxed_in": "r²SCAN", "starting_structure": "a calculated one from the Alexandria database"}, "ground_state": {"method": "r²SCAN", "program": "dft", "energy_above_hull_meV_per_atom": 29, "magnetic_order": "ferromagnetic"}, "notes_on_the_results": {"notes": ["Spin–orbit coupling is added to the collinear state by second variation. In r²SCAN the spin moments within atomic spheres are Mn1 4.17, Mn2 4.20, Rh 1.24, Pd1 0.28, Pd2 0.39, Pd3 0.29, Pd4 0.27, Pd5 0.38 μB. The magnetic atoms are taken to be those of Mn1, Mn2 and Rh.", "The easy axis is c. Spins at right angles to it, along a, cost 0.254 meV per magnetic atom more, so K = 0.69 MJ/m³, to within about 0.18 from the k-points and how they are summed.", "In meV per magnetic atom, the energy along a less that along c is made of +0.132 from spin–orbit coupling in second variation with smearing, +0.131 from removing the smearing and −0.009 from the dipolar fields between the atoms (without a sample's shape). Half the change in each element's spin–orbit energy is Mn −0.008, Rh −0.060, Pd +0.184. That splits what two elements cause together equally between them, and would add up to the first part if second order were exact. The shares leave out what removing the smearing adds, so they are at best a rough guide to which element causes the anisotropy.", "Orbital moments are means over a site's atoms, projected on orthogonalised (Löwdin) atomic orbitals, in second variation, and positive where parallel to the atom's spin.", "The dipolar part is summed over the spin density of the run without spin–orbit coupling. It leaves out each atom's field on itself, taking an atom to be all the points that lie nearest to it.", "In its projected form, r²SCAN sees the spin density only along the direction that is being tested, so a tilt of the spins away from that direction has no exchange field.", "The finest k-mesh has 5,400 points. The directions' energies are summed on it by tetrahedra, which have no smearing but converge more slowly with the k-mesh. The density, the spin and orbital moments and the elements' shares have a Gaussian smearing of 0.1 eV. The PAW data and the cutoff, of 528 eV, are the defaults of the DFT code.", "The remaining notes are on the crystal's structure and ground state.", "The ground state leaves out spin–orbit coupling, which is strong on Rh, and can change or remove the moments, and with them the order and any gap."]}, "run_times": {"this_property": ["r²SCAN single point (16 atoms, 200 k-points, spin-polarised): 28 s on 8 vCPUs (Intel Xeon).", "NumPy and SciPy, dipolar sum over the spin density: 9 s on 8 vCPUs (Intel Xeon).", "r²SCAN single point with force-theorem magnetic anisotropy, continued from the converged state, 2 runs (16 atoms, 200 k-points, spin-polarised): 5.3 min (1,600-point k-mesh for the non-self-consistent bands) and 11 min (5,400-point k-mesh for the non-self-consistent bands) on 8 vCPUs (Intel Xeon).", "Together these used 2.2 vCPU-hours."]}}